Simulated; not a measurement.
{"formula": "TlCoScCl6", "space_group": "C2", "property": "effective masses", "method": {"name": "r²SCAN+U+rVV10 without spin–orbit coupling or phonons, as the bare bands' conductivity masses, averaged over each edge's carriers at 300 K", "program": "The DFT code and BoltzTraP2 26.3.1"}, "notes": ["A carrier's mass is the harmonic mean over directions.", "The distance to the next band is the least at one k-point, among the states within 0.1 eV of the edge.", "Spin–orbit coupling on its heavy atoms can change the masses markedly.", "The moments are held in their order, which a real crystal may have lost at 300 K. Another order, even of nearly the same energy, can halve or double a heavy mass.", "Values are capped at 50 mₑ. A heavier mass is only rough, and the interpolation's noise can make it far too light.", "These masses can depend strongly on the U, and with the same U two codes differed by a quarter in one of our tests. Real carriers in such a crystal may hop as small polarons, which are left out.", "The remaining notes are on the crystal's structure and ground state.", "The crystal's structure is within 0.1 Å of space group P312.", "In our tests on five chlorides and bromides, the gap in r²SCAN with a U was up to 1.5 eV too narrow.", "r²SCAN+U+rVV10 can choose the wrong magnetic order, or give one to a crystal that really has none.", "With a U, an order of the d orbitals can distort a crystal far more than it really does."], "caution": "Some of these results are doubtful; see the notes after them.", "values": {"electron_mass_mₑ": "over 50", "electron_masses_by_direction_mₑ": {"at 3° from a": 27, "at 3° from the normal to the ab plane": "over 50", "along b": "over 50"}, "electron_density_of_states_mass_mₑ": 16, "effective_density_of_conduction_states_at_300_K_per_cm3": 1.6e+21, "distance_to_the_next_conduction_band_of_its_spin_eV": 0.49, "hole_mass_mₑ": 1.6, "hole_masses_by_direction_mₑ": {"at 18° from c": 0.91, "along b": 2.2, "at 18° from the normal to the bc plane": 3.4}, "hole_density_of_states_mass_mₑ": 2.8, "effective_density_of_valence_states_at_300_K_per_cm3": 1.2e+20, "distance_to_the_next_valence_band_of_its_spin_eV": 0.06}, "structure": {"cell": {"a": 6.399, "b": 11.118, "c": 6.928, "beta": 90.18}, "sites": [["Tl", "2a", 0, 0, 0], ["Co", "2b", 0, 0.6665, 0.5], ["Sc", "2b", 0, 0.3336, 0.5], ["Cl", "4c", 0.1225, 0.502, 0.7077], ["Cl", "4c", 0.1819, 0.8132, 0.7036], ["Cl", "4c", 0.1892, 0.1849, 0.7051]], "relaxed_in": "r²SCAN+U+rVV10 (U = 2.3 eV on Co)", "starting_structure": "a calculated one from the Alexandria database"}, "ground_state": {"method": "r²SCAN+U+rVV10", "program": "dft", "energy_above_hull_meV_per_atom": 29, "magnetic_order": "antiferromagnetic", "kind_of_order_is_decided_in_this_method": false}, "notes_on_the_results": {"notes": ["Electrons: 27.1 mₑ at 3° from a, 150 at 3° from the normal to the ab plane and 180 along b, with a harmonic mean of 61. Their density-of-states mass, with all bands and valleys, is 16.3 mₑ. At the edge's own wavevector, the next band of its spin lies 0.62 eV higher. Among the states within 0.1 eV of the edge, that vertical distance falls to about 0.49 eV.", "The magnetic cell is twice as large as the crystal's primitive cell. That folds the bands, so the next band can be the same one, brought from another wavevector.", "The remaining notes are on the crystal's structure and ground state.", "The crystal's relaxation began in space group P312 with 9 atoms in the primitive cell, and didn't keep that symmetry.", "The magnetic order is undecided, since the lowest states are too close to rank with confidence.", "The gap depends on the order: in r²SCAN+U+rVV10 and on the same k-points, another state, with a net moment of 3.0 μB per formula unit, has a gap that is 0.22 eV narrower."], "on_the_method": {"known_error": "We have no test on magnets or on bands as narrow as its electrons', whose masses depend strongly on the functional and the U, and whose real carriers often hop as small polarons."}}, "run_times": {"this_property": ["r²SCAN+U+rVV10 single point with band energies, 6 runs (18 atoms, 80 k-points, spin-polarised): from 17 s (bands at 1 k-point) to 5.0 min (bands at 320 k-points) on 16 vCPUs, summing to 11 min.", "BoltzTraP2, band interpolation and Boltzmann transport (18 atoms, 8 bands, 524 irreducible k-points): 4 s on 4 vCPUs (AMD EPYC).", "Together these used 3.0 vCPU-hours."]}}